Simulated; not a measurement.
{"formula": "K2AgLaBr6", "space_group": "P2_1/c", "property": "effective masses", "method": {"name": "r²SCAN+rVV10 without spin–orbit coupling or phonons, as the bare bands' conductivity masses, averaged over each edge's carriers at 300 K", "program": "The DFT code and BoltzTraP2 26.3.1"}, "notes": ["A carrier's mass is the harmonic mean over directions.", "The distance to the next band is the least at one k-point, among the states within 0.1 eV of the edge.", "A density-of-states mass gives the effective density of states at 300 K, and can lie under the conductivity mass where a band isn't parabolic.", "Spin–orbit coupling splits a degenerate valence top, and can make the holes' density-of-states mass lighter.", "Values are capped at 50 mₑ. A heavier mass is only rough, and the interpolation's noise can make it far too light.", "Coordinates of k are in the reciprocal axes of the conventional cell.", "The remaining notes are on the crystal's structure and ground state.", "r²SCAN+rVV10 puts Cu's and Ag's filled d levels too high, so such a compound's gap is typically 1 to 2 eV too narrow, and can close."], "caution": "Some of these results are doubtful; see the notes after them.", "values": {"electron_mass_mₑ": 34, "electron_masses_by_direction_mₑ": {"along b": 17, "at 23° from the normal to the bc plane": 50, "at 3° from [10−1]": "over 50"}, "electron_density_of_states_mass_mₑ": 25, "effective_density_of_conduction_states_at_300_K_per_cm3": 3.2e+21, "conduction_bottom_at": "zone-boundary point k = (0.5, 0.5, 0)", "distance_to_the_next_conduction_band_eV": 0.0, "hole_mass_mₑ": 2.9, "hole_masses_by_direction_mₑ": {"normal to the ab plane": 1.9, "along b": 3.6, "along a": 4.6}, "hole_density_of_states_mass_mₑ": 7.8, "effective_density_of_valence_states_at_300_K_per_cm3": 5.4e+20, "valence_top_at": "zone-boundary point k = (0, 0.5, 0.5)", "distance_to_the_next_valence_band_eV": 0.0}, "structure": {"cell": {"a": 7.427, "b": 8.096, "c": 12.951, "beta": 122.87}, "sites": [["K", "4e", 0.2065, 0.0936, 0.7448], ["Ag", "2a", 0, 0, 0], ["La", "2d", 0.5, 0, 0.5], ["Br", "4e", 0.1196, 0.1905, 0.4421], ["Br", "4e", 0.2606, 0.6888, 0.442], ["Br", "4e", 0.3653, 0.032, 0.2426]], "relaxed_in": "r²SCAN+rVV10", "starting_structure": "a calculated one from the Alexandria database"}, "ground_state": {"method": "r²SCAN+rVV10", "program": "dft", "energy_above_hull_meV_per_atom": 52, "magnetic_order": "none"}, "notes_on_the_results": {"notes": ["Electrons, whose edge lies at the zone-boundary point k = (0.5, 0.5, 0): 17.1 mₑ along b, 49.7 at 23° from the normal to the bc plane and 99 at 3° from [10−1], with a harmonic mean of 33.8. Their density-of-states mass, with all bands and valleys, is 25.1 mₑ. Two bands meet at the edge, to within 5 meV.", "Two bands meet at the valence top, to within 5 meV.", "HSE06 puts the conduction bottom at zone-boundary point k = (0.5, 0.5, −0.5), so the electrons' masses may differ from these."], "on_the_method": {"known_error": "We have no test on bands as narrow as its electrons', whose masses depend strongly on the functional, and whose real carriers often hop as small polarons, while in our tests the holes' masses of nine semiconductors were 13% off HSE06's."}}, "run_times": {"this_property": ["r²SCAN+rVV10 single point with band energies, 6 runs (20 atoms, 18 k-points): from 13 s (bands at 32 k-points) to 90 s (bands at 320 k-points) on 16 vCPUs (Intel Xeon), summing to 4.7 min.", "r²SCAN+rVV10 single point with band energies (20 atoms, 18 k-points, bands at 2 k-points): 32 s on 4 vCPUs (Intel Xeon).", "BoltzTraP2, band interpolation and Boltzmann transport (20 atoms, 20 bands, 519 irreducible k-points): 23 s on 4 vCPUs (AMD EPYC).", "Together these used 79 vCPU-minutes."]}}